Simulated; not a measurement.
{"material": "amorphous Zr₂Al₂O₇", "defect": "Nb in place of Zr", "method": "These results are calculated by density functional theory, in the hybrid HSE06 unless a key names another functional. The film is modelled by 6 periodic cells, with no surface, which were chosen from 8 for a low energy and a wide gap. First the learned potential PET-MAD-S 1.6 quenched them from the melt at about 60 K/ps, with springs to keep hot anions from pairing. r²SCAN then aged each by keeping whichever of over 100 local disturbances lowered it, and r²SCAN+rVV10 relaxed it to zero stress. Plain r²SCAN then relaxed its atoms once more. Each site is a random Zr atom of a cell. The film only relaxes about the defect, and isn't melted or annealed with it, so an impurity that was there during growth may be bonded otherwise. Our plane-wave PAW DFT code relaxed each charge at fixed volume and spin, first in r²SCAN (500 eV) from distorted starts and from the neighbouring charges' structures, and then in HSE06 (450 eV) from the best of those, at Γ. Spin–orbit coupling and zero-point motion are left out. Charged cells have Kumagai and Oba's correction, and vertical levels that of Gake et al., both in our own code, with the film's dielectric constants from perturbation theory in r²SCAN, at Γ in one to three of its cells.", "known_error": "In our tests, mostly on vacancies, H and main-group guests in oxides and nitrides, a site's thermodynamic level in HSE06 moved by 0.05 eV in VASP at the same structures (root mean square), by 0.2 in a cell four times as large, and by 0.2 with 60% more starts, which moved a mean of six sites by 0.1. Most hardly moved, and a few by 1 eV or more. Those starts moved HSE06's vertical levels by 0.4 eV, and formation energies in both HSE06 and r²SCAN by 0.2, apart from two sites in Si₃N₄. Where we compared them, HSE06's gaps of such cells lay from about 1.5 eV under measured ones (SiO₂ and AlN) to about 1 over (Nb₂O₅), so whether a level near an edge is in a real film's gap isn't settled.", "check_against_measurements": "In HSE06, eleven vertical levels in amorphous oxides were 0.9 eV from measured absorption, photoemission and detrapping energies (root mean square), which misses our bar of 0.6, though an absorption also has the attraction that these leave out. The error in a change was 1.2 eV, against 2.1 for predicting none. HSE06's thermodynamic levels in two silicate glasses failed against redox potentials in melts: under 80% of pairs were in order, and changes were worse than predicting none. A melt compensates each charge and these cells don't, and the errors follow the defect's charge, by about 1 eV for each unit.", "definitions": "A level is the Fermi level at which two relaxed charges are equal in energy, whatever barrier lies between them. A vertical level keeps the atoms of its first charge, and has no attraction between electron and hole. Each method's edges are its own highest filled and lowest empty levels of the same cell with nothing added. They can be tail states, and they and the film's own traps can lie on the miscoordinated atoms that a fast quench leaves. U is the level at which a charge gains an electron less that at which it loses one. It is given only at sites where every carrier is on or beside the defect, and the spin on the Nb changes in both steps with no bond between anions made or broken, so its mean needn't be the difference of the mean levels. A carrier counts as spread if under about half of it lies in a sphere of 15 atoms' volume. So small a cell can't hold a shallow, hydrogen-like state. A state with no unpaired electron is spin-restricted. Each method has its own state of each charge, which is the lowest that it found, except that one with a spread carrier has to be 0.7 eV lower to count, and one with a carrier trapped elsewhere 0.5 eV. Charges that weren't tried can be lower, as the film itself can trap further carriers. A bond is any contact within 0.45 Å of the covalent radii's sum that no third atom bridges at over 80°. Formation energies have the Fermi level at the method's own valence edge, and exchange atoms with bcc Nb and ω-Zr. They leave out what the glass itself gained, where undoing the defect shows a gain. If the Nb held all the change, its formal valence would be the charge plus 4. An atom's spin or share is that in its Voronoi cell.", "charges_tried": ["+1", "0", "−1"], "site": "6 of 6", "place_angstrom": [10.38, 5.26, 9.42], "bonds_of_the_Zr_that_was_there_in_r2scan": "O at 2.00, O at 2.09, O at 2.14, O at 2.20, O at 2.21, O at 2.22, O at 2.25 Å", "the_host_cells_atoms_by_number_of_bonds_in_r2scan": {"Al": {"4": 12, "5": 7, "6": 1}, "O": {"2": 2, "3": 62, "4": 5, "5": 1}, "Zr": {"5": 2, "6": 11, "7": 6, "8": 1}}, "structure_before_relaxing_made_from_the_r2scan_host": {"lattice_angstrom": [[11.048, -0.117, -0.36], [-0.117, 11.041, 0.111], [-0.36, 0.111, 11.042]], "positions_angstrom": {"Al1": [9.02, 8.22, 4.74], "Al2": [2.65, 10.62, 2.35], "Al3": [5.67, 11.03, 6.75], "Al4": [3.94, 6.44, 6.28], "Al5": [9.62, 8.71, 8.34], "Al6": [8.91, 4.61, 0.63], "Al7": [7.13, 10.67, 3.68], "Al8": [0.46, 10.47, 6.82], "Al9": [2.37, 8.99, 0.42], "Al10": [9.7, 0.18, 9.19], "Al11": [9.42, 9.19, 0.56], "Al12": [5.94, 4.72, 7.82], "Al13": [8.61, 5.56, 3.72], "Al14": [2.95, 0.6, 6.79], "Al15": [5.96, 3.73, -0.02], "Al16": [3.17, 3.67, 6.39], "Al17": [4.29, 1.49, 4.34], "Al18": [1.43, 1.29, 10.84], "Al19": [8.94, 4.15, 6.28], "Al20": [6.25, 3.6, 3.49], "O21": [9.26, 1.82, 7.86], "O22": [4.35, 4.64, -0.03], "O23": [7.74, 8.59, 0.64], "O24": [0.22, 1.42, 3.34], "O25": [2.82, 5.28, 5.41], "O26": [0.23, 1.05, 9.61], "O27": [1.49, 5.88, 9.6], "O28": [1.78, 10.68, 0.77], "O29": [10.72, 8.59, 4.51], "O30": [8.55, 9.6, 3.78], "O31": [1.68, 7.55, 1.0], "O32": [3.62, 2.22, 7.44], "O33": [5.72, 3.59, 1.79], "O34": [7.41, 3.96, 7.15], "O35": [0.45, 3.9, 3.93], "O36": [10.13, 4.37, 7.55], "O37": [9.65, 5.37, 5.15], "O38": [1.59, 2.4, 1.07], "O39": [5.91, 9.32, 3.54], "O40": [2.02, 10.0, 6.14], "O41": [4.87, 10.57, 10.47], "O42": [3.09, 2.7, 4.82], "O43": [5.23, 8.0, 10.44], "O44": [5.68, 3.58, 9.15], "O45": [5.26, 7.21, 1.98], "O46": [4.41, 4.82, 7.06], "O47": [6.75, -0.06, 1.81], "O48": [1.39, 3.78, 6.79], "O49": [5.86, 2.08, 4.12], "O50": [8.96, 2.95, 1.48], "O51": [6.36, 1.15, 7.88], "O52": [6.65, 2.02, -0.24], "O53": [7.15, 5.06, 0.29], "O54": [8.7, 8.13, 6.46], "O55": [7.9, 3.97, 3.88], "O56": [1.0, 6.65, 3.8], "O57": [8.74, 3.92, 9.99], "O58": [5.43, 5.19, 3.74], "O59": [5.74, 6.82, 6.0], "O60": [4.36, 0.34, 5.65], "O61": [9.51, 10.76, 1.37], "O62": [3.49, 7.51, 7.73], "O63": [1.48, 9.86, 3.4], "O64": [1.16, 7.09, 6.46], "O65": [2.97, 2.02, 10.27], "O66": [9.52, 2.61, 5.52], "O67": [2.39, 8.85, 9.79], "O68": [6.97, 10.97, 5.52], "O69": [7.81, 7.06, 4.05], "O70": [10.34, 8.38, 1.8], "O71": [2.74, 4.47, 2.14], "O72": [0.64, 3.54, 9.71], "O73": [1.23, 1.02, 7.15], "O74": [7.97, 8.18, 8.98], "O75": [3.69, 7.66, 4.8], "O76": [0.21, 9.27, 8.04], "O77": [6.46, 6.23, 8.55], "O78": [0.48, 5.0, 0.7], "O79": [8.52, 1.05, 3.35], "O80": [5.72, 9.39, 7.47], "O81": [10.39, -0.08, 5.23], "O82": [10.4, 7.07, 8.55], "O83": [3.71, 9.41, 1.6], "O84": [3.69, 10.89, 8.27], "O85": [8.41, 0.96, 10.11], "O86": [9.07, 6.34, 10.84], "O87": [3.33, 1.05, 2.92], "O88": [9.8, 9.58, 10.03], "O89": [9.45, 5.4, 2.22], "O90": [9.04, 10.43, 7.76], "Zr91": [1.86, 2.72, 3.06], "Zr92": [5.63, 7.43, 3.99], "Zr93": [5.73, 9.27, 1.1], "Zr94": [1.75, 8.39, 4.85], "Zr95": [8.14, 1.14, 1.0], "Zr96": [4.26, 9.05, 9.01], "Zr97": [6.95, 7.81, 7.28], "Zr98": [9.71, 2.69, 3.41], "Zr99": [2.29, 4.18, 0.01], "Zr100": [0.23, 2.64, 8.04], "Zr101": [0.19, 6.7, 1.95], "Zr102": [4.57, 1.44, 9.24], "Zr103": [4.54, 5.3, 1.92], "Zr104": [7.62, 2.53, 8.98], "Zr105": [0.82, 5.32, 5.46], "Zr106": [10.43, 10.3, 3.2], "Zr107": [8.82, 0.69, 6.12], "Zr108": [1.4, 7.54, 8.45], "Zr109": [7.1, 7.05, 10.41], "Nb110": [10.38, 5.26, 9.42]}}, "gap_in_hse06_ev": 5.43, "gap_in_r2scan_ev": 4.22, "levels": [{"charges": "+1/0", "above_valence_edge_in_hse06_ev": 4.07, "below_conduction_edge_in_hse06_ev": 1.36, "above_valence_edge_in_r2scan_ev": 3.36}, {"charges": "0/−1", "above_valence_edge_in_hse06_ev": 4.44, "below_conduction_edge_in_hse06_ev": 1.0, "above_valence_edge_in_r2scan_ev": 3.53}], "vertical_levels": [{"from_charge": "+1", "to_charge": "0", "above_valence_edge_in_hse06_ev": 5.18, "below_conduction_edge_in_hse06_ev": 0.25}, {"from_charge": "0", "to_charge": "+1", "above_valence_edge_in_hse06_ev": 2.65, "below_conduction_edge_in_hse06_ev": 2.79}, {"from_charge": "−1", "to_charge": "0", "above_valence_edge_in_hse06_ev": 3.15, "below_conduction_edge_in_hse06_ev": 2.28}], "u_by_charge_in_hse06_ev": {"0": 0.37}, "states_in_hse06": [{"charge": "+1", "unpaired_electrons": 0, "lowest_of_the_charges_tried_at_fermi_levels": "below 4.07 eV", "formation_energy_in_r2scan_ev": -0.27, "correction_included_in_hse06_ev": 0.1, "bonds_of_the_added_Nb": "O at 1.91, O at 1.99, O at 2.03, O at 2.07, O at 2.09, O at 2.12, O at 2.17 Å", "unpaired_electrons_tried_in_either_method": [0], "starts": {"HSE06": 1, "r²SCAN": 7}, "largest_force_ev_per_angstrom": 0.033}, {"charge": "0", "unpaired_electrons": 1, "carriers": "on or beside the defect", "lowest_of_the_charges_tried_at_fermi_levels": "above 4.07 eV and below 4.44 eV", "formation_energy_in_r2scan_ev": 3.09, "bonds_of_the_added_Nb": "O at 1.94, O at 2.01, O at 2.06, O at 2.10, O at 2.11, O at 2.13 Å", "atoms_with_most_spin": [{"atom": "Nb110", "spin": 0.69}], "other_minima": [{"uncorrected_energy_over_this_in_hse06_ev": 0.1, "unpaired_electrons": 1}], "unpaired_electrons_tried_in_either_method": [1], "starts": {"HSE06": 2, "r²SCAN": 10}, "largest_force_ev_per_angstrom": 0.022, "relaxed_positions_of_atoms_that_moved_over_0.15_angstrom": {"Al19": [9.04, 4.1, 6.43], "O27": [1.3, 5.88, 9.56], "O36": [10.22, 4.34, 7.75], "O41": [5.04, 10.45, 10.39], "O51": [6.51, 1.12, 7.81], "O65": [3.25, 1.49, 10.44], "O72": [1.53, 3.17, 9.58], "O78": [0.33, 5.02, 0.65], "O84": [3.87, 10.84, 8.16], "Zr99": [2.19, 4.34, -0.01], "Zr100": [0.38, 2.61, 8.13], "Nb110": [10.26, 5.39, 9.46]}}, {"charge": "−1", "unpaired_electrons": 0, "carriers": "on or beside the defect", "lowest_of_the_charges_tried_at_fermi_levels": "above 4.44 eV", "formation_energy_in_r2scan_ev": 6.62, "correction_included_in_hse06_ev": 0.07, "bonds_of_the_added_Nb": "O at 1.99, O at 2.00, O at 2.06, O at 2.07, O at 2.17, O at 2.17 Å", "other_minima": [{"uncorrected_energy_over_this_in_hse06_ev": 0.35, "unpaired_electrons": 2}], "unpaired_electrons_tried_in_either_method": [0, 2], "starts": {"HSE06": 2, "r²SCAN": 14}, "largest_force_ev_per_angstrom": 0.011, "relaxed_positions_of_atoms_that_moved_over_0.15_angstrom": {"Al18": [1.6, 1.34, 10.79], "Al19": [9.03, 4.08, 6.41], "O26": [0.2, 1.13, 9.74], "O36": [10.23, 4.36, 7.7], "O41": [5.12, 10.4, 10.36], "O51": [6.53, 1.1, 7.82], "O65": [3.35, 1.28, 10.57], "O72": [1.86, 2.98, 9.58], "O78": [0.27, 5.01, 0.7], "O84": [3.89, 10.82, 8.17], "Zr99": [2.06, 4.27, -0.08], "Zr100": [0.42, 2.72, 8.28], "Zr102": [4.69, 1.33, 9.27]}}]}